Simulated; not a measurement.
{"formula": "BaAu3P", "space_group": "Cmcm", "property": "Bader charges", "method": {"name": "r²SCAN, with Bader's analysis of the density", "program": "our DFT code", "known_error": "In our tests on over 100 crystals, our DFT code's and VASP's mean charges of an element differed by 0.01 e in the median, and by about 0.3 e at most, in perchlorates, where our DFT code's match a calculation with all the electrons."}, "notes": ["Sites are numbered by element in the order of the structure's list, and are given only where an element's atoms differ by 0.05 e or more.", "A Bader charge is not an oxidation state: in a salt it's usually smaller, and in an alloy it also counts how the atoms share the space.", "Our own script averages the atoms' charges, and gives any maximum of the density on a bond between two like atoms of a non-metal or metalloid to those atoms.", "Electrons between the atoms, as in an electride, count as an atom's unless the density has a maximum there.", "The values leave out spin–orbit coupling."], "structure": {"cell": {"a": 6.605, "b": 10.169, "c": 6.708}, "sites": [["Ba", "4c", 0, 0.236, 0.25], ["Au", "4c", 0, 0.8712, 0.25], ["Au", "8e", 0.2819, 0, 0], ["P", "4c", 0, 0.6329, 0.25]], "relaxed_in": "r²SCAN", "starting_structure": "a calculated one from the Alexandria database"}, "values": {"mean_charges_e": {"Ba": 1.39, "Au": -0.37, "P": -0.29}, "charges_of_unlike_sites_e": {"Au1": -0.42, "Au2": -0.34}, "mean_basin_volumes_Å3": {"Ba": 24.6, "Au": 23.0, "P": 18.9}}, "ground_state": {"method": "r²SCAN", "program": "our DFT code", "energy_above_hull_meV_per_atom": 85, "magnetic_order": "none"}, "run_times": {"this_property": ["Our DFT code, r²SCAN single point with Bader charges (10 atoms, 384 k-points): 41 s on 4 vCPUs (AMD EPYC)."]}}